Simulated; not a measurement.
{"formula": "MgGaSn2", "space_group": "P4/mmm", "property": "orbital make-up of the electronic states", "method": {"name": "r²SCAN, with Löwdin's projections of the states", "program": "our DFT code", "known_error": "In our tests on 61 crystals, our DFT code and VASP agreed within 0.05 eV on a centre and 1 point on a share nine times in ten, but another choice of orbitals often changes a share by 10 to 60% of itself, and typically moves a centre by 0.1 eV, or by 0.3 for an early metal's d and 0.7 for a metal's p."}, "notes": ["Our DFT code projects the states on free atoms' orbitals, made orthogonal by Löwdin's method, and our own script averages over energy, so counts and shares are approximate.", "A shell's centre is the mean energy of the middle 80% of its filled states, over all its element's atoms, and its marks are the means around their 10% and 90% points. Its count includes its share of the bonds, so a formally empty shell has one too.", "Energies are from the Fermi level, and states are counted down to −17 eV. A shell may have gaps between its marks, so its centre is a mean and needn't be a level. Weight in a distant band can pull a mark far out, and the centre too.", "Densities of states are of both spins, and are converged to about 5%, except beside narrow peaks and in dips. Those at the Fermi level are averaged over about 0.1 eV, so beside a steep edge they take in its tail.", "The rest of the states lies in shells that aren't named, such as most elements' outer s, or in no orbital, as between the atoms. Most metals' empty p shells aren't projected on, so their neighbours' counts and shares take in part of that weight.", "These states are calculated without spin–orbit coupling, which would split Sn 5p.", "The remaining notes are on the crystal's structure and ground state.", "r²SCAN puts grey tin, the reference for Sn, about 0.1 eV per atom too far below white tin, the metal (against the real difference in Mehl et al., arXiv:2010.07168). So a metal's formation energy can be about 0.1 eV too high for each Sn atom, as our fit to measured intermetallics also finds, with a wide scatter. That changes its energy above the hull only where elemental Sn is a competing phase."], "values": {"filled_shells": {"Ga 4s": {"electrons_per_atom": 1.5, "centre_eV": -5.22, "lower_mark_eV": -9.4, "upper_mark_eV": -1.0}, "Ga 4p": {"electrons_per_atom": 2.0, "centre_eV": -3.95, "lower_mark_eV": -9.0, "upper_mark_eV": -0.8}, "Sn 5s": {"electrons_per_atom": 1.6, "centre_eV": -6.8, "lower_mark_eV": -10.1, "upper_mark_eV": -1.8}, "Sn 5p": {"electrons_per_atom": 2.7, "centre_eV": -3.35, "lower_mark_eV": -7.9, "upper_mark_eV": -0.6}}, "states_at_the_fermi_level_per_eV_per_atom": 0.44, "mean_states_per_eV_per_atom_in_ranges_from_the_fermi_level": {"−1.5 to 0 eV": 0.41, "−0.3 to 0 eV": 0.4, "0 to 0.3 eV": 0.44, "0 to 1.5 eV": 0.44}, "shares_at_the_fermi_level_percent": {"Sn 5p": 52, "Ga 4p": 16, "Sn 5s": 11, "Ga 4s": 8, "the rest": 14}, "states_at_the_fermi_level_per_eV_per_atom_of_its_element": {"Ga 4s": 0.14, "Ga 4p": 0.28, "Sn 5s": 0.093, "Sn 5p": 0.45}}, "structure": {"cell": {"a": 4.642, "c": 4.286}, "sites": [["Mg", "1a", 0, 0, 0], ["Ga", "1c", 0.5, 0.5, 0], ["Sn", "2e", 0, 0.5, 0.5]], "relaxed_in": "r²SCAN", "starting_structure": "a calculated one from the Alexandria database"}, "ground_state": {"method": "r²SCAN", "program": "our DFT code", "energy_above_hull_meV_per_atom": 174, "magnetic_order": "none"}, "notes_on_the_results": {"notes": ["Within 1.5 eV of the Fermi level the density of states, per eV and atom and averaged over about 0.1 eV, is highest (0.52) at +0.95 eV. Within 1.5 eV of the Fermi level it is lowest (0.35) at −0.30 eV."]}, "run_times": {"this_property": ["Our DFT code, r²SCAN single point with density of states (4 atoms, 8×8×8 k-mesh, 2,940-point k-mesh for the density of states): 22 s on 4 vCPUs (AMD EPYC)."]}}